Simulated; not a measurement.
{"formula": "Cs2HfIBr5", "space_group": "I4mm", "property": "refractive index and optical absorption", "method": {"name": "r²SCAN with spin–orbit coupling, by independent particles, with the shift that would give HSE06's gap without the coupling, and without excitons, local fields or phonons", "program": "dft", "known_error": "In our tests it missed 15 measured gaps of compounds of Tl, Pb or Bi by 0.4 eV on average, mostly too low, and eight refractive indices were 4% too high."}, "notes": ["Each transition is smeared by 0.1 eV, which limits how well an onset is placed.", "The onsets share the error of HSE06's gap. In our tests on 150 semiconductors to which it gave 1 to 4 eV, HSE06 missed the measured gap by 0.3 eV on average, and was up to about 1 eV too narrow in ionic ones.", "The remaining notes are on the crystal's structure and ground state.", "The gap of a halide in r²SCAN+rVV10 is typically 25 to 35% too narrow, by our tests.", "With spin–orbit coupling a gap in r²SCAN+rVV10 is usually too narrow, so it needn't be nearer the real one than the gap without."], "structure": {"cell": {"a": 7.741, "c": 10.916}, "sites": [["Cs", "4b", 0, 0.5, 0], ["Hf", "2a", 0, 0, 0.2472], ["I", "2a", 0, 0, 0.5091], ["Br", "2a", 0, 0, 0.0084], ["Br", "8c", 0.2384, 0.2384, 0.2513]], "relaxed_in": "r²SCAN+rVV10", "starting_structure": "a calculated one from the Alexandria database"}, "values": {"refractive_index_at_long_wavelengths": 1.91, "electronic_permittivity": 3.65, "refractive_index_at_589_nm": 1.98, "refractive_index_at_589_nm_by_polarisation": {"across c": 1.96, "along c": 2.0}, "birefringence_at_long_wavelengths": 0.03, "birefringence_at_589_nm": 0.042, "abbe_number": 18, "onset_of_direct_absorption_at_1_per_μm_eV": 3.56, "onset_above_band_gap_eV": 0.14, "onset_of_direct_absorption_at_10_per_μm_eV": 3.9, "direct_absorption_at_589_nm_per_μm": 0, "efficiency_of_an_ideal_solar_cell_0.5_μm_thick_by_direct_absorption_percent": 1.1}, "ground_state": {"method": "r²SCAN+rVV10", "program": "dft", "energy_above_hull_meV_per_atom": 7, "magnetic_order": "none"}, "notes_on_the_results": {"notes": ["Every transition is moved up by 0.68 eV, which without the coupling would make the least direct gap 3.74 eV, as in HSE06. The coupling narrows r²SCAN's least direct gap by 0.31 eV, to 2.75 eV, which the shift makes 3.42 eV. The band gap is taken as 3.42 eV too, since the change in r²SCAN's would leave the one in HSE06 at 3.43 eV, above that direct gap.", "Some polarisation reaches 1 per μm at 3.50 eV, and at 3.65 eV all of them do, a spread of 0.15 eV. By axis, it is first reached at 3.65 eV across c and 3.50 eV along c.", "Up to 10 eV, the mean ε₂, smoothed by 0.1 eV, has peaks of 3.4 at 5.2 eV and 4.9 at 8.3 eV.", "Without the coupling, by the same functional and shift, absorption would reach 1 per μm at 3.74 eV, which is 0.01 eV above its band gap of 3.73 eV; the spread between polarisations would be 0.15 eV; the index at 589 nm would be 1.97; the Abbe number would be 19.2; a film's efficiency would be 0.4%."]}, "run_times": {"this_property": ["r²SCAN single point, 2 runs (9 atoms): 8 s (3×3×3 k-mesh) and 14 s (5×5×5 k-mesh) on 4 vCPUs (AMD EPYC).", "r²SCAN single point with band energies, 2 runs (9 atoms, 3×3×3 k-mesh): 8 s (bands at 15 k-points) and 11 s (bands at 38 k-points) on 4 vCPUs (AMD EPYC).", "HSE06 single point with band energies (9 atoms, 16 k-points, bands at 4 k-points): 13 s on 16 vCPUs (AMD EPYC).", "r²SCAN+SOC single point with band energies (9 atoms, 3×3×3 k-mesh, with a search for the band edges over many further k-points): 8 s on 16 vCPUs (AMD EPYC).", "r²SCAN+SOC single point with independent-particle optics (9 atoms, 75 k-points, 4,800-point k-mesh for the optics, 218 bands): 9.8 min on 16 vCPUs (AMD EPYC).", "r²SCAN single point with independent-particle optics (9 atoms, 75 k-points, 4,800-point k-mesh for the optics, 109 bands): 79 s on 16 vCPUs (AMD EPYC).", "r²SCAN single point with independent-particle optics (9 atoms, 75 k-points, 109 bands, k·p interpolation between the k-points): 45 s on 4 vCPUs (AMD EPYC).", "Together these used 3.1 vCPU-hours."]}}